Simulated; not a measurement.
{"title": "HF replacing OH on (*O)₃Ge(OH), on α-cristobalite SiO₂(101) with 4.9 single silanols per nm²", "sort": "exchange of an end group", "process": "chemical etching, by neutral molecules or atoms in a vacuum, with no ions, light or solvent", "equation": "(*O)₃Ge(OH) + HF(g) → (*O)₃GeF + H₂O(g)", "notation": "A star marks an atom that is bound to the rest of the solid, a dot a dangling bond, and (g) one molecule or atom in the gas.", "surface": "α-cristobalite SiO₂(101) with 4.9 single silanols per nm². Ge took the place of the reacting Si atom.", "molecules": ["HF, hydrogen fluoride"], "series": [{"series": "A molecule breaks one of a surface atom's bonds (the proton's relay: none; the surface: α-cristobalite SiO₂(101) with 4.9 single silanols per nm²; the site: 1; the bond: to OH; the atom's end groups: (OH); the atom's bonds to the solid: 3; the reacting element: Ge)", "what_changes": "the etchant", "here": "HF"}, {"series": "A molecule breaks one of a surface atom's bonds (the etchant: HF; the surface: α-cristobalite SiO₂(101) with 4.9 single silanols per nm²; the site: 1; the bond: to OH; the atom's end groups: (OH); the atom's bonds to the solid: 3; the reacting element: Ge)", "what_changes": "the proton's relay", "here": "none"}, {"series": "A molecule breaks one of a surface atom's bonds (the etchant: HF; the proton's relay: none; the surface: α-cristobalite SiO₂(101) with 4.9 single silanols per nm²; the site: 1; the bond: to OH; the atom's end groups: (OH); the atom's bonds to the solid: 3)", "what_changes": "the reacting element", "here": "Ge"}], "method": {"slab": "The slab was cut from the bulk crystal, with two sheets of tetrahedra. Its lowest layers are held at the bulk's places, and their cut bonds are capped with H. Its top was annealed with the learned potential PET-MAD-S 1.6, and r²SCAN+rVV10 then chose among several forms. For this record DFT relaxed all but the 40 held atoms of the slab's 112 (GeSi₃₁H₁₆O₆₄), in a periodic cell of 12.86 by 12.86 Å at 99° (1.63 nm²) that is 22.5 Å high. The cell's sides and the held atoms' places were set beforehand, with our DFT code, another plane-wave PAW code.", "dft": "Plane-wave PAW DFT in VASP 6.6.1, with a cutoff of 500 eV, the Γ point alone, Gaussian smearing of 0.01 eV and a dipole correction. Each gas is one molecule in a box, at the same cutoff. The PAW datasets are VASP's F_GW_new, Ge_d, H_GW, O_GW_new and Si, whose projectors are applied in real space on slabs. Structures were converged on r²SCAN+rVV10's own forces, to 0.03 eV/Å unless a doubt says otherwise, by our optimiser, in which a learned potential only chooses the next point. Each energy is then a single point from a fresh start, with its total moment held at a whole number. Where a closed shell on a slab had orbitals that polarise easily, or a narrow gap, a start with opposed moments was tried too, and a triplet if that won, if the gap was narrow or, in r²SCAN+rVV10, if one atom had filled and empty levels close together. A molecule with a small gap was tried at other total moments. Other methods began from r²SCAN+rVV10's moments, and on a slab kept an open shell's total. The lowest state is given, and that search can miss a lower one. The values in HSE06-D3(BJ), rev-vdW-DF2 and RPBE are such single points on r²SCAN+rVV10's structures, and not those methods' own minima or saddles. RPBE has no dispersion term, so can put a state that dispersion binds, as it does a large adsorbed molecule, far too high. Short launches in RPBE start each run, seed its spins, and print the charges of r²SCAN+rVV10's orbitals, which they then hold still. Their energies and forces, of which VASP can warn, aren't used. HSE06's exact exchange is on VASP's coarser grid (PRECFOCK = Fast), which by an estimate puts about 1% of such cases off by 0.02 to 0.05 eV, or over 10% of a small value.", "search": "Paths were searched with the potential PET-MAD (PET-MAD-S 1.6, learned from r²SCAN without spin), with D3(BJ) added. From 1 choice of reacting atoms it relaxed 158 poses with the bonds half made, tried to climb from 8 of them to saddles, and drove the bonds from 16 other starts, and found 18 paths, repeats included. 5 of the lowest paths were then tried in DFT. The record gives one that runs downhill from the gas if there is one, and otherwise the lowest, preferring those without side reactions. Each saddle has a negative curvature in DFT, and was followed down on both sides. A lower path, or another reaction altogether, may exist. Any barrier between the gas and the path's start wasn't searched for in DFT. Beside those counts, a second search from 27 new starts, with another learned potential, offered DFT two further paths. The lowest product was also sought by a second search, from new starts.", "clusters": "A value “on a cluster” is the slab's in HSE06-D3(BJ), plus the named method's less HSE06-D3(BJ)'s on H5FGeO4, which is cut from each structure around the reacting atoms, with H on its 3 cut bonds. A gas is its own cluster. Those runs are PySCF's, all-electron and scalar-relativistic (X2C), with density fitting and no counterpoise correction. The functionals are in x2c-TZVPPall with added diffuse functions, and the VV10 and rVV10 terms are evaluated on densities that were converged without them. CCSD(T) is on restricted Hartree–Fock orbitals in x2c-TZVPPall, with a frozen core, and without the empty natural orbitals that MP2 and HSE06 hardly fill. MP2 adds those orbitals and the step to x2c-QZVPPall with diffuse functions, without extrapolating. Whatever the cluster leaves out, such as most of a molecule's binding by dispersion, stays the hybrid's. As a test of the cut, the change from r²SCAN+rVV10 to HSE06-D3(BJ) in the barrier differs by 0.00 eV between cluster and slab, or 0% of that value. In six steps of deposition, ωB97M-V's values on a cluster lay a mean 0.07 eV (6%) from its values on the whole slab in our DFT code, mostly binding more, and 0.19 eV (25%) for one adsorption.", "zero_point_terms": "They are harmonic, from the vibrations of 8 atoms at and around the reacting bonds, with all the others held. DFT's are from central differences of 0.03 Å, which soften the turning of an X–H, so that a free H₂'s or HF's reads up to about 200i cm⁻¹. "}, "known_errors": ["Where 17 saddles from the same search were set against experiments, mostly for small molecules on silicon and metals, r²SCAN+rVV10's energy from the gas was off by 0.38 eV on average (70% of their mean size), and too low in 16. Against seven measured activation energies of eliminations from silanes, halodisilanes and germanes in the gas, r²SCAN+rVV10 with zero-point terms was off by 0.18 eV on average (8%), and missed our mark on the changes between like reactions (0.28 eV off, or about 100% of their mean size). On those molecules ωB97M-V (7%) and CCSD(T) (5%) met our marks. The highest step of one atom's removal didn't predict the measured activation energies of eight whole etches of Si and SiO₂, and missed our mark. Three of those, all by halogens or their atoms, had a stage for which no path to a stable product was found, and the other five were off by 0.8 eV on average (about 80%). These checks, and any counts of repeated searches, are from calculations in our DFT code, another code. The quickest 26 of 28 steps that were searched afresh in both codes had the same sort of outcome, though in one a search found only a part of the path. Their r²SCAN+rVV10 barriers and other energies differed by a mean 0.018 eV (under 2%), and by at most 0.05 eV but for two reaction energies (0.13 and 0.28 eV), whose searches probably found different products. The other 2 weren't compared.", "In a random 44 steps with a whole barrier, a harder search from another seed moved that by a mean 0.04 eV (3%), and lowered no highest saddle by over 0.05 eV, but in two it found only a barrier 0.3 or 0.5 eV (5 or 48%) higher. Of eight with a partial or stray path, it lowered one by 1.05 eV (75% of those barriers' mean). Of 11 with no barrier, it gave a saddle in one. ", "Energies are electronic ones, extrapolated to no smearing, with no zero-point, thermal or entropy terms and no spin–orbit coupling. They hold for this slab and coverage, and the slab's size wasn't varied for this case."], "reacting_bonds": {"mechanism_searched": "The reacting Ge atom gains F, and the O atom from which it parts gains H.", "site_and_mechanism": "directly", "bonds_to_form": ["Ge81–F113", "O105–H114"], "bonds_to_break": ["F113–H114", "Ge81–O105"]}, "outcome": "One saddle was found on the path.", "values": [{"quantity": "barrier", "definition": "The energy of the saddle less that of the path's start.", "eV": {"r²SCAN+rVV10": 0.87, "CCSD(T) on a cluster": 1.13, "HSE06-D3(BJ)": 1.01, "rev-vdW-DF2": 0.85, "RPBE": 1.04, "ωB97M-V on a cluster": 0.98}, "agreement": "The slab's 3 methods with dispersion span 0.16 eV, or 18% of r²SCAN+rVV10's value.", "zero_point_term_to_add_eV": {"r²SCAN+rVV10": -0.07}}, {"quantity": "saddle's energy from the gas", "definition": "The energy of the saddle less that of the reactants apart. It's negative where the saddle lies below the gas's level.", "eV": {"r²SCAN+rVV10": 0.2, "CCSD(T) on a cluster": 0.56, "HSE06-D3(BJ)": 0.39, "rev-vdW-DF2": 0.26, "RPBE": 0.66, "ωB97M-V on a cluster": 0.39}, "agreement": "The slab's 3 methods with dispersion agree on the sign, and span 0.19 eV, or 95% of r²SCAN+rVV10's value. RPBE, without dispersion, has the same sign as r²SCAN+rVV10.", "zero_point_term_to_add_eV": {"r²SCAN+rVV10": 0.02}}, {"quantity": "reverse barrier", "definition": "The energy of the saddle less that of the path's end.", "eV": {"r²SCAN+rVV10": 1.02, "CCSD(T) on a cluster": 1.32, "HSE06-D3(BJ)": 1.16, "rev-vdW-DF2": 0.99, "RPBE": 1.25, "ωB97M-V on a cluster": 1.17}, "agreement": "The slab's 3 methods with dispersion span 0.17 eV, or 17% of r²SCAN+rVV10's value.", "zero_point_term_to_add_eV": {"r²SCAN+rVV10": -0.09}}, {"quantity": "adsorption energy", "definition": "The energy of the path's start less that of the reactants apart. It's negative where the gas binds, before it reacts. Only places near the reacting sites were searched.", "eV": {"r²SCAN+rVV10": -0.66, "CCSD(T) on a cluster": -0.57, "HSE06-D3(BJ)": -0.62, "rev-vdW-DF2": -0.59, "RPBE": -0.38, "ωB97M-V on a cluster": -0.59}, "agreement": "The slab's 3 methods with dispersion agree on the sign, and span 0.07 eV, or 11% of r²SCAN+rVV10's value. RPBE, without dispersion, has the same sign as r²SCAN+rVV10.", "zero_point_term_to_add_eV": {"r²SCAN+rVV10": 0.09}}, {"quantity": "reaction energy", "definition": "The energy of the products apart less that of the reactants apart. It's negative where the step releases energy. The surface after was relaxed from this path's end, and may not be in its lowest form.", "eV": {"r²SCAN+rVV10": -0.09, "CCSD(T) on a cluster": -0.09, "HSE06-D3(BJ)": -0.1, "rev-vdW-DF2": -0.07, "RPBE": -0.24, "ωB97M-V on a cluster": -0.11}, "agreement": "The slab's 3 methods with dispersion agree on the sign, and span 0.03 eV. RPBE, without dispersion, has the same sign as r²SCAN+rVV10.", "zero_point_term_to_add_eV": {"r²SCAN+rVV10": 0.0}}, {"quantity": "reaction energy before anything leaves", "definition": "The energy of the path's end less that of the reactants apart.", "eV": {"r²SCAN+rVV10": -0.82, "CCSD(T) on a cluster": -0.76, "HSE06-D3(BJ)": -0.77, "rev-vdW-DF2": -0.73, "RPBE": -0.59, "ωB97M-V on a cluster": -0.78}, "agreement": "The slab's 3 methods with dispersion agree on the sign, and span 0.09 eV, or 11% of r²SCAN+rVV10's value. RPBE, without dispersion, has the same sign as r²SCAN+rVV10.", "zero_point_term_to_add_eV": {"r²SCAN+rVV10": 0.1}}, {"quantity": "desorption energy of what leaves", "definition": "The energy of the products apart less that of the path's end. It includes the surface's relaxation afterwards, and no barrier to it was searched for.", "eV": {"r²SCAN+rVV10": 0.72, "CCSD(T) on a cluster": 0.66, "HSE06-D3(BJ)": 0.67, "rev-vdW-DF2": 0.66, "RPBE": 0.35, "ωB97M-V on a cluster": 0.67}, "agreement": "The slab's 3 methods with dispersion agree on the sign, and span 0.06 eV, or 8% of r²SCAN+rVV10's value. RPBE, without dispersion, has the same sign as r²SCAN+rVV10.", "zero_point_term_to_add_eV": {"r²SCAN+rVV10": -0.1}}], "rate_constants": {"about": "log₁₀ of rates in s⁻¹ over one saddle at one site, by harmonic transition-state theory. Each takes its method's energies, and r²SCAN+rVV10's quantum vibrations of the atoms that the zero-point terms cover, with those under 50 cm⁻¹ raised to that. The spread is that of the methods with dispersion. It isn't the whole error, since tunnelling, other paths, anharmonic motion and the other atoms' entropy are left out. None is given where a barrier is too low for the theory, or from a molecule that the method binds by under 3kT. They haven't been checked against measurements, and aren't rates of growth or etching.", "tables": [{"of": "From the gas over the saddle. It's for a free site and an ideal gas at 1 Torr, and holds while adsorbed molecules mostly desorb again. None is given where they would mostly fill the site.", "rates": [{"celsius": 25, "log10_per_second": {"r²SCAN+rVV10": null, "CCSD(T) on a cluster": -6.9, "HSE06-D3(BJ)": -4.0, "rev-vdW-DF2": -1.8, "RPBE": -8.5, "ωB97M-V on a cluster": -4.0}}, {"celsius": 250, "log10_per_second": {"r²SCAN+rVV10": 0.4, "CCSD(T) on a cluster": -3.0, "HSE06-D3(BJ)": -1.4, "rev-vdW-DF2": -0.1, "RPBE": -3.9, "ωB97M-V on a cluster": -1.4}, "spread_in_decades": 3.4}, {"celsius": 600, "log10_per_second": {"r²SCAN+rVV10": 1.2, "CCSD(T) on a cluster": -0.9, "HSE06-D3(BJ)": 0.1, "rev-vdW-DF2": 0.9, "RPBE": -1.4, "ωB97M-V on a cluster": 0.1}, "spread_in_decades": 2.1}]}, {"of": "From the path's start over the saddle. The molecule can desorb instead, so this doesn't rank gases by how readily they react.", "rates": [{"celsius": 25, "log10_per_second": {"r²SCAN+rVV10": -1.1, "CCSD(T) on a cluster": -5.5, "HSE06-D3(BJ)": -3.5, "rev-vdW-DF2": -0.8, "RPBE": -3.9, "ωB97M-V on a cluster": -3.0}, "spread_in_decades": 4.7}, {"celsius": 250, "log10_per_second": {"r²SCAN+rVV10": 4.7, "CCSD(T) on a cluster": 2.2, "HSE06-D3(BJ)": 3.3, "rev-vdW-DF2": 4.8, "RPBE": 3.1, "ωB97M-V on a cluster": 3.6}, "spread_in_decades": 2.6}, {"celsius": 600, "log10_per_second": {"r²SCAN+rVV10": 7.8, "CCSD(T) on a cluster": 6.3, "HSE06-D3(BJ)": 6.9, "rev-vdW-DF2": 7.8, "RPBE": 6.8, "ωB97M-V on a cluster": 7.1}, "spread_in_decades": 1.5}]}, {"of": "Backwards from the path's end over the saddle. The molecule can desorb instead, so this doesn't rank gases by how readily they react.", "rates": [{"celsius": 25, "log10_per_second": {"r²SCAN+rVV10": -3.7, "CCSD(T) on a cluster": -8.8, "HSE06-D3(BJ)": -6.1, "rev-vdW-DF2": -3.2, "RPBE": -7.5, "ωB97M-V on a cluster": -6.3}, "spread_in_decades": 5.6}, {"celsius": 250, "log10_per_second": {"r²SCAN+rVV10": 2.9, "CCSD(T) on a cluster": 0.0, "HSE06-D3(BJ)": 1.5, "rev-vdW-DF2": 3.2, "RPBE": 0.7, "ωB97M-V on a cluster": 1.4}, "spread_in_decades": 3.2}, {"celsius": 600, "log10_per_second": {"r²SCAN+rVV10": 6.3, "CCSD(T) on a cluster": 4.6, "HSE06-D3(BJ)": 5.5, "rev-vdW-DF2": 6.5, "RPBE": 5.0, "ωB97M-V on a cluster": 5.5}, "spread_in_decades": 1.9}]}]}, "notes": ["A separate search over sites and conformers found no product of this equation alone that lies more than 0.05 eV below this path's."], "states": {"about": "All of these are r²SCAN+rVV10's, unless a key names another method. An atom's number is its place in the cell, and a bonded neighbour is any atom within about 1.3 times the sum of the covalent radii, which at a saddle can be a mere contact. Energies count from the surface before the step, with any arriving gas far away. An imaginary wavenumber is from DFT's curvature along a direction that the optimiser's model gave, so its size is roughly a lower limit. Stiff vibrations are the harmonic ones above 1300 cm⁻¹, of the atoms around the reacting bonds alone. A slab's gap and edges are those of the whole thin slab at its k-points, surface states and underside included, so they aren't the material's own. Where a molecule has no bound empty level, its LUMO is a state of its box. The dipole is the whole cell's, and is positive where its positive end is on top. Bader's charges are from VASP's smooth valence density, in basins that critic2 found, and in tests lay up to 0.23 e from those of our DFT code (about 6% of Si's, and 10% of H's). ", "in_order": [{"state": "the surface before the step", "is": "a minimum", "lengths_Å": {"Ge81–O105": 1.75}, "stiff_vibrations_per_cm": [3660], "bonded_neighbours_Å": {"Ge81": "O85 1.74, O78 1.74, O57 1.75, O105 1.75", "O105": "H109 0.97, Ge81 1.75"}, "bader_charges_e": {"Ge81": 2.53, "O105": -1.27}, "gap_eV": {"r²SCAN+rVV10": 6.36, "HSE06-D3(BJ)": 7.52}, "band_edges_from_the_vacuum_eV": {"r²SCAN+rVV10": {"highest_filled": -8.33, "lowest_empty": -1.97}, "HSE06-D3(BJ)": {"highest_filled": -9.22, "lowest_empty": -1.7}}, "dipole_e_Å": -0.12}, {"state": "the arriving gas", "is": "a molecule of HF", "lengths_Å": {"F113–H114": 0.92}, "stiff_vibrations_per_cm": [4055], "bonded_neighbours_Å": {"F113": "H114 0.92", "H114": "F113 0.92"}, "bader_charges_e": {"F113": -0.77, "H114": 0.77}, "homo_lumo_gap_eV": {"r²SCAN+rVV10": 9.72, "HSE06-D3(BJ)": 10.73}}, {"state": "the path's start", "is": "a minimum", "energy_eV": -0.66, "lengths_Å": {"Ge81–F113": 3.47, "O105–H114": 1.53, "F113–H114": 0.98, "Ge81–O105": 1.78}, "stiff_vibrations_per_cm": [2955, 3667], "bonded_neighbours_Å": {"Ge81": "O85 1.72, O57 1.73, O78 1.73, O105 1.78", "O105": "H109 0.97, Ge81 1.78", "F113": "H114 0.98", "H114": "F113 0.98"}, "bader_charges_e": {"Ge81": 2.54, "O105": -1.29, "F113": -0.8, "H114": 0.76, "sum over the atoms from the gas": -0.04}, "gap_eV": {"r²SCAN+rVV10": 6.13, "HSE06-D3(BJ)": 7.38}, "dipole_e_Å": -0.15}, {"state": "the saddle", "is": "a saddle", "energy_eV": 0.2, "lengths_Å": {"Ge81–F113": 2.05, "O105–H114": 1.19, "F113–H114": 1.17, "Ge81–O105": 1.89}, "angles_deg": {"H114–F113–Ge81": 75, "O105–Ge81–F113": 67, "F113–H114–O105": 135, "Ge81–O105–H114": 82}, "imaginary_wavenumber_per_cm": 648, "stiff_vibrations_per_cm": [1907, 3286], "bonded_neighbours_Å": {"Ge81": "O78 1.74, O85 1.74, O57 1.77, O105 1.89, F113 2.05", "O105": "H109 0.99, H114 1.19, Ge81 1.89", "F113": "H114 1.17, Ge81 2.05", "H114": "F113 1.17, O105 1.19"}, "bader_charges_e": {"Ge81": 2.58, "O105": -1.31, "F113": -0.74, "H114": 0.7}, "gap_eV": {"r²SCAN+rVV10": 6.07, "HSE06-D3(BJ)": 7.28}, "dipole_e_Å": 0.0}, {"state": "the path's end", "is": "a minimum", "energy_eV": -0.82, "lengths_Å": {"Ge81–F113": 1.72, "O105–H114": 0.97, "F113–H114": 2.01, "Ge81–O105": 4.12}, "stiff_vibrations_per_cm": [1666, 3658, 3775], "bonded_neighbours_Å": {"Ge81": "F113 1.72, O85 1.72, O78 1.73, O57 1.73", "O105": "H114 0.97, H109 0.97", "F113": "Ge81 1.72", "H114": "O105 0.97"}, "bader_charges_e": {"Ge81": 2.59, "O105": -1.3, "F113": -0.72, "H114": 0.67}, "gap_eV": {"r²SCAN+rVV10": 5.94, "HSE06-D3(BJ)": 7.26}, "dipole_e_Å": -0.23}, {"state": "the surface after the step", "is": "a minimum", "lengths_Å": {"Ge81–F113": 1.71}, "bonded_neighbours_Å": {"Ge81": "F113 1.71, O85 1.72, O57 1.73, O78 1.73", "F113": "Ge81 1.71"}, "bader_charges_e": {"Ge81": 2.59, "F113": -0.7}, "gap_eV": {"r²SCAN+rVV10": 6.29, "HSE06-D3(BJ)": 7.53}, "band_edges_from_the_vacuum_eV": {"r²SCAN+rVV10": {"highest_filled": -8.28, "lowest_empty": -1.99}, "HSE06-D3(BJ)": {"highest_filled": -9.2, "lowest_empty": -1.67}}, "dipole_e_Å": -0.12}, {"state": "the leaving gas", "is": "a molecule of H₂O", "lengths_Å": {"O105–H114": 0.96}, "stiff_vibrations_per_cm": [1631, 3777, 3880], "bonded_neighbours_Å": {"O105": "H109 0.96, H114 0.96", "H114": "O105 0.96"}, "bader_charges_e": {"O105": -1.24, "H114": 0.61}, "homo_lumo_gap_eV": {"r²SCAN+rVV10": 7.2, "HSE06-D3(BJ)": 7.95}}]}, "structures": {"about": "Positions in Å of the reacting groups and the atoms that hold them, with the vacuum along +z. The minima and saddles are r²SCAN+rVV10's. The slab is periodic in its plane, so two bonded atoms may be printed a cell apart.", "the path's start": "O57 5.17 11.04 11.56; O78 3.66 13.25 12.45; Ge81 5.07 12.29 12.76; O85 6.44 13.33 12.90; O105 4.77 11.54 14.34; H109 4.79 10.57 14.31; F113 2.74 12.63 15.31; H114 3.56 12.20 15.02", "the saddle": "O57 5.19 11.15 11.55; O78 3.54 13.16 12.50; Ge81 4.97 12.26 12.92; O85 6.41 13.23 12.89; O105 4.41 10.88 14.09; H109 4.78 9.96 14.03; F113 4.82 12.87 14.86; H114 4.62 11.72 14.90", "the path's end": "O57 5.18 11.07 11.61; O78 3.59 13.21 12.47; Ge81 5.07 12.35 12.77; O85 6.40 13.43 12.89; O105 3.07 9.84 15.35; H109 3.50 9.14 14.84; F113 4.96 11.68 14.35; H114 3.76 10.50 15.45"}, "run_times": ["search for the step's paths with the learned potential PET-MAD and D3(BJ) (114 atoms): 3,689 s on 16 vCPUs (AMD EPYC).", "starts for a second search with the learned potential PET-MAD and D3(BJ) (114 atoms): 342 s on 8 vCPUs (AMD EPYC).", "searches for saddles and their ends with a learned potential, and not DFT (114 atoms): 69 s on one shared H100.", "single points on a second search's paths with the learned potential PET-MAD and D3(BJ) (114 atoms): 249 s on 4 vCPUs (AMD EPYC).", "search for the lowest product with the learned potential PET-MAD and D3(BJ) (114 atoms): 261 s on 16 vCPUs (AMD EPYC).", "first guesses at the step's saddles with the learned potential PET-MAD and D3(BJ) (114 atoms): 405 s on 16 vCPUs (AMD EPYC).", "relaxations with a learned potential, and not DFT (111 atoms): 20 s on one shared H100.", "checks of the proposed structures with the learned potential PET-MAD and D3(BJ) (114 atoms): 62 s on 8 vCPUs (AMD EPYC).", "single points of a molecule or a capped cluster in HSE06-D3(BJ), ωB97M-V, r²SCAN+rVV10, in a triple-zeta basis, in PySCF, 7 runs (2 to 11 atoms): 10 to 73 s each on 8 vCPUs (AMD EPYC).", "CCSD(T) of a molecule or a capped cluster in a triple-zeta basis, with MP2 in a quadruple-zeta one, in PySCF, 7 runs (2 to 11 atoms): 7 to 259 s each on 8 vCPUs (AMD EPYC)."]}